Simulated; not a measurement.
{"formula": "Ag6Mo10O33", "space_group": "P-1", "property": "the electronic and static permittivities, Born charges and optical vibrations at Γ", "method": {"name": "the dielectric response, starting from the crystal as relaxed in r²SCAN0", "program": "our DFT code", "run_in": "r²SCAN0", "as_run": ["Our DFT code calculated the response to a field and the vibrations at Γ by perturbation theory in r²SCAN0, for the relaxed crystal. The force constants come from a coarser k-mesh than usual, and are corrected by the change that r²SCAN shows between the two."], "by_quantity": ["birefringence: r²SCAN0, of the electrons alone, at long wavelengths; in size", "refractive index: r²SCAN0, of the electrons alone, at long wavelengths"], "in_general": "Perturbation theory gives the electronic permittivity and, except in most magnets, the Born charges. Where it can't take the ground state's functional, another stands in. Harmonic vibrations give the ions' part. Against measurements, r²SCAN's electronic permittivity was typically 5% off (HSE06's 2%), at worst 31% high or 66% low, and the top frequency 3%. Across 120 crystals, r²SCAN's static permittivity was typically 4% off below 20, and 21% above. Our DFT code gives the electrons' response and force constants. A repeat uses VASP. Our own scripts take slopes where runs give only forces or Berry phases, impose symmetry and sum rules, find the modes, and apply Gonze and Lee's formulas."}, "notes": ["Our DFT code calculated the response to a field and the vibrations at Γ by perturbation theory in r²SCAN0, for the relaxed crystal. The force constants come from a coarser k-mesh than usual, and are corrected by the change that r²SCAN shows between the two."], "caution": "Some of these results are doubtful; see the notes after them.", "structure": {"cell": {"a": 7.491, "b": 8.245, "c": 11.275, "alpha": 83.03, "beta": 77.04, "gamma": 74}, "sites": [["Ag", "2i", 0.1626, 0.4758, 0.2069], ["Ag", "2i", 0.3478, 0.0077, 0.2488], ["Ag", "2i", 0.4808, 0.4529, 0.7607], ["Mo", "2i", 0.0707, 0.7675, 0.5088], ["Mo", "2i", 0.1477, 0.2001, 0.9699], ["Mo", "2i", 0.1811, 0.0008, 0.6833], ["Mo", "2i", 0.2943, 0.797, 0.9826], ["Mo", "2i", 0.432, 0.2257, 0.4902], ["O", "1a", 0, 0, 0], ["O", "2i", 0.0298, 0.0085, 0.3775], ["O", "2i", 0.0373, 0.6282, 0.6286], ["O", "2i", 0.0973, 0.1691, 0.7721], ["O", "2i", 0.1091, 0.673, 0.0202], ["O", "2i", 0.1778, 0.2062, 0.1147], ["O", "2i", 0.1818, 0.6525, 0.3872], ["O", "2i", 0.1847, 0.1739, 0.5178], ["O", "2i", 0.2158, 0.8309, 0.7861], ["O", "2i", 0.2501, 0.3485, 0.8884], ["O", "2i", 0.2951, 0.8263, 0.5317], ["O", "2i", 0.331, 0.7972, 0.1267], ["O", "2i", 0.3471, 0.0047, 0.9194], ["O", "2i", 0.3885, 0.3768, 0.5877], ["O", "2i", 0.402, 0.3282, 0.353], ["O", "2i", 0.4414, 0.0143, 0.62], ["O", "2i", 0.4869, 0.6534, 0.9135]], "relaxed_in": "r²SCAN0", "starting_structure": "a calculated one from the Materials Project"}, "values": {"electronic_permittivity": 4.07, "static_permittivity": null, "refractive_index": 2.018, "birefringence": 0.125, "lowest_optical_vibration_at_Γ_in_cm⁻¹": 16, "highest_vibration_at_Γ_without_the_longitudinal_shift_in_cm⁻¹": 1050, "highest_vibration_at_Γ_with_the_longitudinal_shift_in_cm⁻¹": 1051}, "notes_on_the_results": {"notes": ["Electronic permittivity ε∞, with the ions held: principal values of 3.77, 4.17 and 4.27, with a mean of 4.07. Well below the gap and above the vibrations, the mean gives a refractive index of 2.018, and the birefringence is 0.125.", "Born charges in e, as means over directions, with their range over an element's sites: Ag +1.37 to +1.62, Mo +4.96 to +5.63, O −2.72 to −1.36.", "The static permittivity is too unsure to count as a result. A polar vibration, at 16 cm⁻¹, is too near zero to tell whether the crystal would distort, since for such a vibration a real frequency under 21 cm⁻¹ can't be told from an imaginary one. As calculated, the static permittivity would be principal values of 10.7, 16.2 and 69.2, with a mean of 32.0. The polar vibrations' mean frequency, weighted by what each adds and taken over inverse squares, is only roughly 20 cm⁻¹.", "Optical vibrations at Γ, without the longitudinal shift, run from 16 to 1050 cm⁻¹, and number 144. The lowest one's kinetic energy is 41% Ag, 31% O and 27% Mo, and the highest one's 89% O and 11% Mo. With the field that a long polar wave brings, the highest frequency in any direction is 1051 cm⁻¹, and that vibration's kinetic energy is 83% O and 17% Mo."], "on_the_method": {"caveats": ["The static permittivity is too unsure to count as a result. A polar vibration, at 16 cm⁻¹, is too near zero to tell whether the crystal would distort, since for such a vibration a real frequency under 21 cm⁻¹ can't be told from an imaginary one."]}}, "run_times": {"this_calculation": ["Our DFT code, r²SCAN0 DFPT Γ-point phonons with their ground state (49 atoms, 8 k-points): 5.8 h on 32 vCPUs (AMD EPYC).", "Our DFT code, r²SCAN DFPT Γ-point phonons with their ground state, 2 runs (49 atoms): 5.8 min (32 k-points) and 5.9 min (8 k-points) on 16 vCPUs.", "Our DFT code, r²SCAN0 single point (49 atoms, 12 k-points): 79 s on 16 vCPUs (Intel Xeon).", "Our DFT code, r²SCAN0 DFPT permittivity and Born charges with their ground state (49 atoms, 12 k-points): 32 min on 32 vCPUs (Intel Xeon).", "Together these used 207 vCPU-hours."]}}